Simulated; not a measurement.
{"formula": "Ti2AlN", "space_group": "P6_3/mmc", "property": "the elastic constants, and the bulk, shear and Young's moduli, in a hybrid", "method": {"name": "small strains in a hybrid, starting from the crystal as relaxed in PBE0", "program": "dft", "run_in": "PBE0", "as_run": ["The DFT code strained the relaxed crystal in PBE0. Its stresses are corrected for a coarse k-mesh by runs of r²SCAN. r²SCAN has next to no gap there, so that correction is rough. With unscreened exchange a metal's shear constants may be further off."], "in_general": "The crystal is strained slightly along each independent direction, in the hybrid that relaxed it and its own magnetic order. Each cell's atoms are relaxed on a coarse k-mesh, and r²SCAN's change of stress on a fine one corrects for that, except in a magnetic or correlated insulator, or where a strain nearly closes r²SCAN's gap. The moduli are Hill's means at 0 K. The DFT code relaxes the crystal and each strained cell's atoms, and gives the stresses. Our own scripts combine them and fit the constants.", "caveats": ["Those differ slightly, which adds to the error of any difference between the runs, and can by itself fail a check."]}, "caution": "Some of these results are doubtful; see the notes after them.", "values": {"bulk_modulus_in_GPa": 178, "shear_modulus_in_GPa": 136, "Young's_modulus_in_GPa": 324}, "structure": {"cell": {"a": 2.96, "c": 13.553}, "sites": [["Ti", "4f", "1/3", "2/3", 0.5858], ["Al", "2c", "1/3", "2/3", 0.25], ["N", "2a", 0, 0, 0]], "relaxed_in": "PBE0", "starting_structure": "a calculated one from the Materials Project"}, "notes_on_the_results": {"notes": ["The DFT code strained the relaxed crystal in PBE0. Its stresses are corrected for a coarse k-mesh by runs of r²SCAN. r²SCAN has next to no gap there, so that correction is rough. With unscreened exchange a metal's shear constants may be further off.", "Elastic constants in GPa (atoms relaxed under strains of about 2%, x along a and y in the plane of a and b): C₁₁ = 366, C₁₂ = 78.6, C₁₃ = 97.0, C₃₃ = 324, C₄₄ = 137.", "A polycrystal, by Hill's mean: bulk modulus 178 GPa, shear modulus 136 GPa, Young's modulus 324 GPa, Poisson's ratio 0.20.", "With 300 k-points on the coarse mesh in place of 162, the bulk and shear moduli are 178 and 134 GPa, and single strains' stiffnesses move by up to 12%.", "Held at the hybrid's lattice and not its own, and with its atoms relaxed, r²SCAN gives a bulk modulus of 180 GPa and a shear modulus of 135 GPa."], "on_the_method": {"caveats": ["With 300 k-points on the coarse mesh in place of 162, the bulk and shear moduli are 178 and 134 GPa, and single strains' stiffnesses move by up to 12%."]}}, "run_times": {"this_calculation": ["r²SCAN relaxation in a fixed cell for the elastic constants, 5 runs (8 atoms, 2,645 k-points): from 10 s (2 steps) to 78 s (5 steps) on 16 vCPUs, summing to 2.6 min.", "PBE0 relaxation in a fixed cell for the elastic constants, 4 runs (8 atoms, 162 k-points): from 41 s (4 steps) to 2.0 min (5 steps) on 16 vCPUs (AMD EPYC), summing to 5.6 min.", "r²SCAN single point for the elastic constants, 8 runs (8 atoms): from 7 s (162 k-points) to 14 s (300 k-points) on 4 vCPUs (Intel Xeon), summing to 79 s.", "r²SCAN single point for the elastic constants, 2 runs (8 atoms, 2,645 k-points): 20 to 21 s each on 4 vCPUs (Intel Xeon).", "r²SCAN single point for the elastic constants, 2 runs (8 atoms, 2,645 k-points): 13 to 19 s each on 16 vCPUs.", "PBE0 single point for the elastic constants, 4 runs (8 atoms, 300 k-points): 27 s to 1.9 min each on 16 vCPUs, summing to 4.0 min.", "Together these used 3.5 vCPU-hours."]}}